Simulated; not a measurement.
{"formula": "K2Pa2Te5", "space_group": "Cmce", "property": "effective masses", "method": {"name": "r²SCAN+rVV10 without spin–orbit coupling or phonons, as the bare bands' conductivity masses, averaged over each edge's carriers at 300 K", "program": "The DFT code and BoltzTraP2 26.3.1", "known_error": "We have no test on magnets or on bands as narrow as its holes', whose masses depend strongly on the functional, and whose real carriers often hop as small polarons."}, "notes": ["A carrier's mass is the harmonic mean over directions.", "The distance to the next band is the least at one k-point, among the states within 0.1 eV of the edge.", "A density-of-states mass is that of one band with both spins which would hold as many carriers.", "The moments are held in their order, which a real crystal may have lost at 300 K. Another order, even of nearly the same energy, can halve or double a heavy mass.", "Values are capped at 50 mₑ. A heavier mass is only rough, and the interpolation's noise can make it far too light.", "In reality an actinide's 5f bands are much changed by spin–orbit coupling and by correlation, which are left out, so the figures for any edge that is made of them are only a rough guide.", "The remaining notes are on the crystal's structure and ground state.", "Few compounds of Pa have been made, so a missing competing phase is likelier than usual.", "A partly filled 5f shell has several states in r²SCAN, and a calculation can end in one that is up to 0.1 eV per atom above the lowest, with another gap and another ranking of the magnetic orders.", "With spin–orbit coupling a gap in r²SCAN+rVV10 is usually too narrow, so it needn't be nearer the real one than the gap without.", "r²SCAN+rVV10 can choose the wrong magnetic order, or give one to a crystal that really has none."], "caution": "Some of these results are doubtful; see the notes after them.", "structure": {"cell": {"a": 16.935, "b": 8.509, "c": 8.473}, "sites": [["K", "8d", 0.204, 0, 0], ["Pa", "8f", 0, 0.1457, 0.3423], ["Te", "4a", 0, 0, 0], ["Te", "16g", 0.1184, 0.1499, 0.6471]], "relaxed_in": "r²SCAN+rVV10", "starting_structure": "a calculated one from the Alexandria database"}, "values": {"electron_mass_mₑ": 1.6, "electron_masses_by_direction_mₑ": {"along b": 0.83, "along c": 1.6, "along a": 23}, "electron_density_of_states_mass_mₑ": 1.2, "effective_density_of_conduction_states_at_300_K_per_cm3": 3.5e+19, "conduction_bottom_at": "Γ", "distance_to_the_next_conduction_band_of_its_spin_eV": 0.04, "distance_to_the_conduction_bottom_of_the_other_spin_eV": 0.39, "hole_mass_mₑ": 4.5, "hole_masses_by_direction_mₑ": {"along b": 2.4, "along c": 4.0, "along a": "over 50"}, "hole_density_of_states_mass_mₑ": 2.8, "effective_density_of_valence_states_at_300_K_per_cm3": 1.2e+20, "valence_top_at": "Γ", "distance_to_the_next_valence_band_of_its_spin_eV": 0.01, "distance_to_the_valence_top_of_the_other_spin_eV": 0.5}, "ground_state": {"method": "r²SCAN+rVV10", "program": "dft", "energy_above_hull_meV_per_atom": 2, "magnetic_order": "ferromagnetic", "kind_of_order_is_decided_in_this_method": false}, "notes_on_the_results": {"notes": ["Spin–orbit coupling, which is left out, takes much of r²SCAN+rVV10's gap, so the real masses may be far from these, and even several times lighter.", "Holes, whose edge lies at Γ: 2.38 mₑ along b, 3.99 along c and 790 along a, with a harmonic mean of 4.47. Their density-of-states mass, that of one band with both spins which would hold as many carriers as all their valleys do, is 2.82 mₑ. At the edge's own wavevector, the next band of its spin lies 0.11 eV lower. Among the states within 0.1 eV of the edge, that vertical distance falls to about 0.01 eV. The other spin's edge lies about 0.50 eV lower.", "The gap of these bands, 0.12 eV, is well under HSE06's, 0.51, so their edges may be other states than the real ones, or have other shapes.", "The remaining notes are on the crystal's structure and ground state.", "The ground state's moments on protactinium are the spins alone, without the orbital moments that spin–orbit coupling brings. The real moments on protactinium, and their order, may be quite different, or they may vanish.", "The magnetic order is undecided, since the lowest states are too close to rank with confidence.", "In r²SCAN+rVV10, a gap as narrow as this crystal's is often half the real one, or less."]}, "run_times": {"this_property": ["r²SCAN+rVV10 single point with band energies, 5 runs (18 atoms, 72 k-points, spin-polarised): from 50 s (bands at 24 k-points) to 5.7 min (bands at 320 k-points) on 16 vCPUs (Intel Xeon), summing to 14 min.", "BoltzTraP2, band interpolation and Boltzmann transport (18 atoms, 11 bands, 234 irreducible k-points): 3 s on 4 vCPUs (AMD EPYC).", "Together these used 3.7 vCPU-hours."]}}